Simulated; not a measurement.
{"material": "amorphous B₈₀Si₁₁N₉ at 1.850 g/cm³", "nominal_atomic_percent": {"B": 80.0, "N": 9.0, "Si": 11.0}, "how_its_cells_were_made": "Learned potentials (NEPs) cooled 6 melts of about 100 atoms (starting temperature 2500 to 3100 K) at 5.5 to 6.7 K/ps, at the stated density. Of several coolings of each, the amorphous one of lowest energy was annealed by the learned potential PET-MAD. The amorphous ones were 5 from NEP89 and 1 from the NEP fitted to PBEsol. VASP, in r²SCAN+rVV10 without spin, then relaxed each glass's atoms at 0 K. Springs hindered gas molecules from forming while it was hot. The density is an input. So fast a quench leaves far more dangling bonds than a real film has, and the composition may really crystallise or unmix.", "cell": "Number 3 of 5. One cell's values scatter about the glass's.", "atoms_in_the_cell": {"B": 79, "N": 9, "Si": 11}, "structure": {"method": "A learned potential's quench, last relaxed in r²SCAN+rVV10 by our DFT code.", "cubic_cell_side_angstrom": 10.498, "positions_angstrom": {"B": [[5.77, 0.97, 9.28], [7.12, 0.74, 1.96], [9.46, 9.53, 0.26], [8.9, 9.31, 4.78], [0.31, 6.83, 4.05], [6.66, 10.05, 9.66], [2.15, 8.14, 5.46], [4.33, 1.55, 8.25], [3.39, 7.25, 3.11], [0.41, 8.54, 3.19], [3.77, 2.61, 4.29], [5.1, 10.23, 10.48], [1.31, 0.11, 0.76], [1.63, 9.25, 4.23], [4.14, 7.41, 9.57], [4.18, 8.79, 10.49], [6.34, 7.23, 4.58], [3.74, 6.45, 1.58], [9.37, 7.72, 3.86], [3.72, 8.12, 1.63], [10.1, 0.21, 1.4], [6.74, 7.5, 7.67], [4.55, 1.89, 10.46], [0.4, 9.2, 1.57], [9.86, 1.53, 2.75], [5.26, 8.96, 1.52], [10.46, 2.84, 5.22], [4.55, 1.68, 6.44], [6.61, 9.92, 1.02], [7.31, 0.19, 8.22], [5.1, 7.35, 0.62], [5.39, 3.05, 1.07], [0.36, 1.3, 4.52], [3.23, 3.7, 9.08], [1.34, 8.83, 0.15], [1.08, 9.36, 6.05], [10.33, 1.48, 8.73], [7.97, 4.9, 3.08], [8.11, 2.04, 2.4], [10.38, 9.4, 9.35], [7.76, 8.99, 0.07], [1.28, 10.28, 9.51], [7.93, 7.91, 4.74], [3.38, 0.69, 7.27], [4.67, 7.57, 4.38], [9.18, 0.44, 4.24], [7.05, 2.42, 1.13], [5.93, 1.41, 7.53], [3.72, 1.3, 3.21], [1.5, 3.21, 7.27], [8.9, 0.88, 8.13], [3.76, 7.92, 5.9], [4.07, 9.2, 4.86], [1.81, 7.57, 3.88], [3.05, 6.7, 4.85], [6.29, 2.58, 10.18], [7.47, 8.9, 8.4], [4.27, 8.83, 3.13], [7.29, 7.11, 6.03], [1.8, 0.8, 8.22], [1.37, 4.83, 5.27], [7.75, 3.64, 2.12], [0.44, 2.65, 3.38], [8.98, 8.53, 9.32], [3.42, 6.09, 10.37], [3.17, 10.36, 4.0], [10.34, 0.55, 10.23], [3.61, 0.2, 5.76], [6.1, 6.2, 6.61], [6.77, 2.5, 8.67], [6.81, 7.89, 1.13], [2.71, 7.81, 0.16], [9.86, 9.3, 6.26], [9.16, 9.55, 7.87], [0.0, 9.82, 4.66], [8.69, 0.47, 2.58], [1.69, 0.32, 4.96], [2.15, 0.01, 6.64], [7.64, 1.73, 7.37]], "N": [[4.2, 2.92, 5.6], [2.7, 5.36, 5.35], [3.78, 2.4, 9.3], [2.69, 3.93, 7.73], [4.95, 5.5, 6.99], [0.94, 3.63, 6.02], [1.03, 2.04, 8.13], [0.35, 5.44, 4.4], [3.23, 4.67, 10.15]], "Si": [[4.58, 7.23, 7.63], [5.66, 1.88, 2.83], [2.39, 3.03, 2.8], [7.63, 6.92, 2.89], [3.05, 1.17, 1.33], [8.59, 1.99, 5.51], [7.12, 3.24, 4.1], [7.6, 7.05, 9.57], [3.7, 4.44, 6.42], [3.81, 4.36, 1.3], [9.73, 4.26, 3.82]]}}, "density": {"method": "It's an input.", "g_per_cm3": 1.85}, "pressure": {"method": "The static pressure at that density, in r²SCAN+rVV10 by our DFT code.", "known_error": "It was within 1.5 GPa of VASP's in 19 films. It depends on the quench, and isn't a prediction of a deposited film's stress.", "gpa": -5.6}, "thermal_conductivity": {"method": "Calculated by the harmonic theory of Allen and Feldman, in r²SCAN+rVV10 without spin, by our plane-wave PAW DFT code. That relaxed the cell's atoms again at its volume, to 0.003 eV/Å, and found its force constants by perturbation theory, at 500 eV and the k-point (¼, ¼, ¼). They were interpolated to 4×4×4 wavevectors. The long-ranged forces of the Born charges are left out in this cell, where the filled and empty levels at that k-point, which may be a defect's, lie within 0.5 eV, and the levels there are smeared by 0.05 eV. A mode's diffusivity sums its couplings to the others by the heat flux, and we gave that sum's delta function a Gaussian's standard deviation of 1.8 meV, which is four spacings of the lower half of the modes. The modes have Bose–Einstein statistics, and the structure is frozen at every temperature. Anharmonicity, the long free paths of sound waves, any electrons' heat and a film's interfaces are left out.", "known_error": "It failed its check, and can read far too low. For 17 films of silicon nitride, silicon and carbon at room temperature, it gave a median 0.7 of the measured value, and 0.4 to 1.0 for eight in ten. It told them apart no better than one constant does. Hydrogenated silicon came out at a third of the measured value, and a bulk diamond-like carbon at under a tenth. Three carbon films read 0.8 to 1.5 at room temperature, and 0.4 to 0.9 at 100 K.", "cautions": ["Some of these results are doubtful; see the notes after them."], "at_300_k_w_per_m_k": 0.954, "along_x_y_and_z_at_300_k_w_per_m_k": [1.0, 0.861, 1.0], "by_temperature_w_per_m_k": {"100 K": 0.372, "150 K": 0.584, "200 K": 0.747, "250 K": 0.867, "300 K": 0.954, "400 K": 1.07, "500 K": 1.13, "600 K": 1.17}, "notes_on_the_results": {"cautions": ["In this cell, halving or doubling the Gaussian changes the value at 100 K by 17%."]}}, "notes_on_the_results": {"remarks": ["At this density 1 of the 6 melts ended with a large hole, or with no network that runs through the cell in all three directions, and is left out.", "The cells that count have small voids, as 4% of their volume lies over 2.5 Å from any atom."]}, "run_times": ["r²SCAN+rVV10 relaxation, perturbation theory and Allen–Feldman sums in our DFT code (99 atoms): 397 s on 16 vCPUs (AMD EPYC)."]}